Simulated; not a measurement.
{"formula": "Bi3InMo2O12", "space_group": "C2/c", "property": "spin–orbit splittings at the band edges", "method": {"name": "r²SCAN with spin–orbit coupling", "program": "dft", "known_error": "In our tests on 11 semiconductors with no atom heavier than tellurium, r²SCAN's split-off energies were typically 5% under the measured ones (in Carrier and Wei, arXiv:cond-mat/0403409), while its gaps are usually too narrow, and its spin splittings have had only one test against measurement (Sakano et al., arXiv:1205.3005)."}, "notes": ["The bands, and so the gap, were made self-consistent with spin–orbit coupling, with no atom moved.", "The crystal has an inversion, which with time reversal keeps every level twofold, so no band's spins are split.", "Coordinates of k are in the reciprocal axes of the conventional cell.", "The remaining notes are on the crystal's structure and ground state.", "With spin–orbit coupling a gap in r²SCAN is usually too narrow, so it needn't be nearer the real one than the gap without."], "caution": "The crystal's structure or ground state is in some doubt; see the notes after the results.", "structure": {"cell": {"a": 17.058, "b": 11.62, "c": 5.37, "beta": 104.87}, "sites": [["Bi", "4e", 0, 0.1601, 0.25], ["Bi", "8f", 0.1563, 0.3822, 0.4352], ["In", "4e", 0, 0.5937, 0.25], ["Mo", "8f", 0.1683, 0.1276, 0.9274], ["O", "8f", 0.0516, 0.2921, 0.5255], ["O", "8f", 0.0854, 0.477, 0.0869], ["O", "8f", 0.0957, 0.0428, 0.7197], ["O", "8f", 0.1159, 0.2146, 0.118], ["O", "8f", 0.2163, 0.2126, 0.7381], ["O", "8f", 0.2466, 0.045, 0.1326]], "relaxed_in": "r²SCAN", "starting_structure": "a guess, made by putting other elements into another crystal's structure, and relaxing or resizing it with learned potentials"}, "values": {"r²SCAN_gap_without_the_coupling_eV": 3.18, "r²SCAN_gap_with_the_coupling_eV": 3.03, "valence_top_at": "near k = (1.17, 0, −0.44)", "conduction_bottom_at": "near k = (0.42, 0, −0.46)", "valence_spin_splitting_meV": 0, "valence_spin_splitting_coefficient_α_eV_Å": 0, "conduction_spin_splitting_meV": 0, "conduction_spin_splitting_coefficient_α_eV_Å": 0}, "ground_state": {"method": "r²SCAN", "program": "dft", "energy_above_hull_meV_per_atom": 0, "magnetic_order": "none"}, "notes_on_the_results": {"notes": ["Without the coupling, neither edge is a threefold level that lies clear of the other bands, so no split-off energy is given.", "The remaining notes are on the crystal's structure and ground state.", "The ground state's band edges weren't searched for again with spin–orbit coupling, so its gap with that may be too wide.", "Without spin–orbit coupling, a wide gap in r²SCAN of an oxide of Bi is typically within about 10% of the measured edge of absorption."]}, "run_times": {"this_property": ["r²SCAN+SOC single point with band energies (36 atoms, 24 k-points, with a search for the band edges over many further k-points): 43 s on 16 vCPUs (AMD EPYC)."]}}